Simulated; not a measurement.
{"formula": "Rb3Al2Bi3", "space_group": "Cmcm", "property": "electric field gradients and quadrupole couplings", "method": {"name": "r²SCAN+rVV10", "program": "dft", "known_error": "In our tests on 74 crystals, 83 quadrupole couplings of various elements lay typically 10% from the measured ones, and within 25% four times in five, though small ones can be far off."}, "notes": ["The gradients are for atoms at rest. Vzz is the tensor's principal value of largest size. A coupling is the size of eQVzz/h, for the isotope's tabulated quadrupole moment Q (Stone, IAEA, INDC(NDS)-0833, 2021, and for Bi arXiv:2503.19488). A site's number counts its element's sites in the structure's order. The gradients are calculated with harder PAW data than usual, which can change the gradients at elements other than Bi by about a tenth.", "Spin–orbit coupling is left out, which can move the gradients at and beside Bi. In our tests it moved some heavy elements' by next to nothing, and Bi's in Bi₂Se₃ by over half.", "The remaining notes are on the crystal's structure and ground state.", "The ground state's two gaps alone don't show whether spin–orbit coupling has inverted the bands.", "Without spin–orbit coupling, the gap in r²SCAN+rVV10 of a compound of Pb, Bi or Po can be far wider than the real one, as it is in PbTe and Bi₂Te₃.", "With spin–orbit coupling a gap in r²SCAN+rVV10 is usually too narrow, unless the bands are inverted, so it needn't be nearer the real one than the gap without."], "caution": "Some of these results are doubtful; see the notes after them.", "values": {"sites": {"Rb1": {"Vzz_1e21_V_per_m2": -4.55, "asymmetry": 0.82, "isotope": "87Rb", "quadrupole_coupling_size_MHz": 14.7, "highest_NQR_line_MHz": 8.13}, "Rb2": {"Vzz_1e21_V_per_m2": -1.12, "asymmetry": 0.07, "isotope": "87Rb", "quadrupole_coupling_size_MHz": 3.63, "highest_NQR_line_MHz": 1.81}, "Al": {"Vzz_1e21_V_per_m2": -1.9, "asymmetry": 0.56, "isotope": "27Al", "quadrupole_coupling_size_MHz": 6.72, "highest_NQR_line_MHz": 1.91}, "Bi1": {"Vzz_1e21_V_per_m2": -16.7, "asymmetry": 0.94, "Vzz_axis": "along b", "isotope": "209Bi", "quadrupole_coupling_size_MHz": 171, "highest_NQR_line_MHz": 26.3}, "Bi2": {"Vzz_1e21_V_per_m2": -35.3, "asymmetry": 0.36, "Vzz_axis": "at 83° to its shortest bond (to Al)", "isotope": "209Bi", "quadrupole_coupling_size_MHz": 360, "highest_NQR_line_MHz": 59.3}}}, "structure": {"cell": {"a": 21.834, "b": 8.144, "c": 6.974}, "sites": [["Rb", "4c", 0, 0.141, 0.25], ["Rb", "8g", 0.1777, 0.8221, 0.25], ["Al", "8e", 0.4197, 0, 0], ["Bi", "4c", 0, 0.6878, 0.25], ["Bi", "8g", 0.1505, 0.32, 0.25]], "relaxed_in": "r²SCAN+rVV10", "starting_structure": "a guess, made by putting other elements into another crystal's structure, and relaxing or resizing it with learned potentials"}, "ground_state": {"method": "r²SCAN+rVV10", "program": "dft", "energy_above_hull_meV_per_atom": 0, "magnetic_order": "none"}, "notes_on_the_results": {"notes": ["By Löwdin's projections, Bi1's p orbital along the axis of Vzz holds 1.40 electrons, and the two across it 1.22 each on average; Bi2's p orbital along the axis of Vzz holds 1.57 electrons, and the two across it 1.24 each on average. These counts move charge from anions to cations, so they compare only between sites with like neighbours, and to about 0.03 electron. In our tests such counts followed large changes of a gradient, but not always those of about 10%.", "Where the asymmetry is near 1, Vzz's sign and axis say little."]}, "run_times": {"this_property": ["r²SCAN+rVV10 single point with electric field gradients (16 atoms, 80 k-points, 800 eV cutoff): 66 s on 16 vCPUs (Intel Xeon).", "r²SCAN+rVV10 single point (16 atoms, 80 k-points): 23 s on 16 vCPUs (Intel Xeon).", "Together these used 24 vCPU-minutes."]}}